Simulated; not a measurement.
{"molecule": "TiF3(NH2)", "what": "How amidotrifluorotitanium ionises, takes up an electron and breaks into ions, in the gas", "formula": "H2F3NTi", "ligands": {"NH2": "amido"}, "about": "Each species is calculated as one molecule in vacuum, in its lowest form found. Molecules are chosen to fill series, and some have never been made.", "series": ["The ions of MF3(NH2), in the gas", "The ions of TiF3X, in the gas", "The ions of TiFₙ(NH2), in the gas", "The ions of TiF₄₋ₙ(NH2)ₙ, in the gas", "Ions by the loss of F from MF3(NH2), in the gas", "Ions by the loss of F from TiF3X, in the gas", "Ions by the loss of F from TiFₙ(NH2), in the gas", "Ions by the loss of NH2 from MF3(NH2), in the gas", "Ions by the loss of X from TiF3X, in the gas", "Ions by the loss of NH2 from TiFₙ(NH2), in the gas"], "method": {"program": "PySCF 2.15.1, with density fitting. Our own code converges most of its orbitals, by direct minimisation, moves the atoms, and does some of its sums in a faster order.", "structures": "Relaxed in ωB97X-D3(BJ) and def2-TZVP (def2-SVP on C and H past 12 atoms), with core potentials beyond Kr, and with diffuse s and p functions for an anion. Differences of its forces gave the harmonic vibrations. Hirshfeld's charges and spins rest on spherical, spin-restricted Hartree–Fock atoms in their ground configurations, with fractional fillings.", "search": "A neutral's shapes, conformers and spins were searched with the learned potential OrbMol-v2, and then with DFT. Each ion was relaxed in its likely spins, first in def2-SVP, from the neutral's structure, from forms that the potential proposed and, with up to 8 atoms, from stretched and bent ones. It's the lowest form that any start reached, even if its bonds changed. Other isomers weren't searched for, and may lie lower.", "energies": "Differences of single points on those structures, with all electrons and scalar relativity (X2C), in x2c-TZVPPall with diffuse s, p and d functions (on H, x2c-TZVPall with a diffuse s). Each electronic state is the lowest found in ωB97X-D3(BJ), and the other methods start from it. Open shells are unrestricted, and so is a singlet where that was found to lower it. The main method is ωB97M-V, whose VV10 term is added after convergence, and B2GP-PLYP is a double hybrid. Each species has the spin that is lowest in ωB97M-V, unless all three other functionals put another lower. PBE0, and r²SCAN more so, tend to spread a hole or an extra electron too widely, which makes such ions too stable. An anion counts only if it holds its electron, in ωB97M-V and at its own structure, since the energy of one that doesn't depends on the basis.", "CCSD(T)": "On BHandHLYP's determinant of the same state, in x2c-QZVPPall with diffuse s to f functions (on H, x2c-TZVPPall with diffuse s and p). The empty orbitals are cut to the natural ones with fillings over about 10⁻⁴, and MP2 adds the rest. The valence is correlated, with the outer core of groups 1 to 12 and the filled d shell of groups 13 and 14. It isn't extrapolated to a complete basis.", "shared_terms": "Every method's value includes the same spin–orbit shift, from two-component X2C with Boettger's screening, in a split-valence basis, with 30% exact and 70% non-collinear Slater exchange, whose spin part is scaled where a transition metal's spin would otherwise change. In tests that scaling itself lowered a state by up to 0.14 eV (2% of an ionisation energy), and which states had it isn't recorded. The shift can also miss much of a degenerate level's lowering, which matters most in small radicals of heavy metals. Adiabatic values and thresholds are for 0 K, with the same unscaled zero-point energies. Vertical ones have none. An affinity is positive where the anion lies below the neutral.", "neutrals_whose_search_was_refined_in_PBE0-D3(BJ)_in_dft": ["TiF3(NH2)", "TiF3", "NH2"]}, "checks_against_measurements": ["On 24 measured vertical ionisation energies of transition metals' compounds (d⁰ and d¹⁰ halides and oxides, metallocenes and two carbonyls), ωB97M-V is off by a mean of 0.22 eV (2.3%), which passes the limit of 5% that was set beforehand, as do its trends. It had no case like this one, so this counts as unchecked.", "On 23 measured adiabatic ionisation energies of transition metals' compounds (small oxides, carbonyls, Cp compounds and three monofluorides), ωB97M-V is off by a mean of 0.22 eV (2.9%), which passes the limit of 5% that was set beforehand, as do its trends. It had no case like this one, so this counts as unchecked.", "On 36 measured adiabatic electron affinities of transition metals' compounds (mostly oxides and carbonyls, with only two halides), ωB97M-V is off by a mean of 0.20 eV (9.8%), which passes the limit of 12% that was set beforehand, as do its trends. It had no case like this one, so this counts as unchecked.", "On 14 measured vertical detachment energies (two thirds of them of metal halides' closed-shell anions), ωB97M-V is off by a mean of 0.13 eV (2.7%), but that is too few to judge. It gave no value for 1 more. Its mean signed error is -2.0%, and its largest is 0.22 eV. Its differences between related molecules are 17% off, and 5 of the 5 that are clearly not zero have the right sign. The other methods' mean errors are PBE0-D3(BJ) 11.1% on 14, r²SCAN-D4 15.0% on 14, B2GP-PLYP-D3(BJ) 5.4% on 14, CCSD(T) 1.2% on 14.", "On 16 measured thresholds of dissociative ionisation (of halomethanes, three hydrides and three carbonyls), ωB97M-V is off by a mean of 0.25 eV (2.1%), which passes the limit of 3% that was set beforehand, as do its trends. It had no case like this one, so this counts as unchecked.", "Vertical affinities and the other thresholds have no check of their own."], "check_of_the_search": "120 of these molecules, of up to 25 atoms, were drawn at random and calculated again from other starts, with twice the search. Of 63 main-group ones, 59 kept their ionisation energies and adiabatic affinity within 0.05 eV (about 0.5% of an ionisation energy), and in 1 a value changed by over 0.2 eV or only one search found the ion. Of 57 with a transition metal, 54 kept their ionisation energies and adiabatic affinity within 0.05 eV (about 0.5% of an ionisation energy), and in none a value changed by over 0.2 eV or only one search found the ion.", "check_in_a_second_code": "Psi4 1.11 repeated ωB97M-V's single points for 56 small molecules drawn at random, from its own first guess and with no search for the electronic state. Of 99 adiabatic ionisation energies and affinities, 88 agree within 0.02 eV (about 0.2% of an ionisation energy, or 1% of an affinity), and 9 differ by over 0.1 eV. In 8 of those Psi4's total energies are the higher, as they would be if it stopped in a higher state. The median difference is 0.3 meV. ", "doubts": ["Some of these results are doubtful; see the notes after them."], "ionisation": {"vertical_ionisation_energy": {"eV": {"ωB97M-V": 10.9, "PBE0-D3(BJ)": 10.8, "r²SCAN-D4": 10.65, "B2GP-PLYP-D3(BJ)": 10.86, "CCSD(T)": 10.94}, "agreement": "They agree on its sign, and span 0.29 eV (3% of ωB97M-V's).", "of_which_eV": {"spin–orbit": 0.0}}, "adiabatic_ionisation_energy": {"eV": {"ωB97M-V": 10.13, "PBE0-D3(BJ)": 10.04, "r²SCAN-D4": 9.96, "B2GP-PLYP-D3(BJ)": 10.1, "CCSD(T)": 10.18}, "agreement": "They agree on its sign, and span 0.22 eV (2% of ωB97M-V's).", "of_which_eV": {"zero-point": -0.01, "spin–orbit": 0.0}}, "the_ion's_relaxation_from_the_neutral's_structure_in_ωB97M-V_eV": -0.76, "the_orbital_that_is_emptied_in_ωB97M-V": {"percent_on": {"N 2p": 83, "Ti 3d": 10, "F 2p": 6}, "rms_radius_Å": 1.2, "without_that_electron_it_is_a": "doublet"}}, "attachment": {"vertical_electron_affinity": {"eV": {"ωB97M-V": 0.43, "PBE0-D3(BJ)": 0.36, "r²SCAN-D4": 0.27, "B2GP-PLYP-D3(BJ)": 0.29, "CCSD(T)": 0.35}, "agreement": "They agree on its sign, and span 0.16 eV (37% of ωB97M-V's).", "of_which_eV": {"spin–orbit": 0.0}}, "adiabatic_electron_affinity": {"eV": {"ωB97M-V": 1.29, "PBE0-D3(BJ)": 1.1, "r²SCAN-D4": 0.7, "B2GP-PLYP-D3(BJ)": 1.14, "CCSD(T)": 1.17}, "agreement": "They agree on its sign, and span 0.59 eV (46% of ωB97M-V's).", "of_which_eV": {"zero-point": 0.07, "spin–orbit": 0.0}}, "anion's_vertical_detachment_energy": {"eV": {"ωB97M-V": 2.06, "PBE0-D3(BJ)": 1.88, "r²SCAN-D4": 1.37, "B2GP-PLYP-D3(BJ)": 1.84, "CCSD(T)": 1.91}, "agreement": "They agree on its sign, and span 0.69 eV (33% of ωB97M-V's).", "of_which_eV": {"spin–orbit": 0.0}}, "the_ion's_relaxation_from_the_neutral's_structure_in_ωB97M-V_eV": -0.79, "the_extra_electron's_orbital_in_the_relaxed_anion_in_ωB97M-V": {"percent_on": {"Ti 3d": 77, "F 2p": 10, "beyond the free atoms' filled and partly filled shells": 10}, "rms_radius_Å": 1.1, "without_that_electron_it_is_a": "singlet"}}, "breaking": {"a_threshold_is": "The least energy that an electron has to bring, for two parts at rest in their lowest forms. An ion can appear later than that, since no barrier or rate of breaking is calculated, and attachment happens only at the molecule's resonances, which aren't calculated either. A negative threshold means that the step gives out energy. To break a bond into neutrals or an ion pair, an electron usually has to excite the molecule first, which can take several eV more than the energy given. Only the breaks that are listed were calculated, and another, such as one within a ligand or the loss of H2 or HX, may need less.", "breaks": [{"parts": [{"species": "TiF2(NH2)", "name": "amidodifluorotitanium", "spins": {"TiF2(NH2)": "doublet", "TiF2(NH2)⁺": "singlet", "TiF2(NH2)⁻": "singlet"}, "in_ωB97M-V_eV": {"adiabatic ionisation energy": 8.22, "adiabatic electron affinity": 0.53}}, {"species": "F", "name": "fluorine atom", "spins": {"F": "doublet", "F⁺": "triplet", "F⁻": "singlet"}, "in_ωB97M-V_eV": {"adiabatic ionisation energy": 17.43, "adiabatic electron affinity": 3.34}}], "thresholds": [{"bond dissociation energy at 0 K": "TiF3(NH2) → TiF2(NH2) + F", "eV": {"ωB97M-V": 5.64, "PBE0-D3(BJ)": 5.64, "r²SCAN-D4": 6.02, "B2GP-PLYP-D3(BJ)": 5.79, "CCSD(T)": 5.84}, "agreement": "They agree on its sign, and span 0.38 eV (7% of ωB97M-V's).", "of_which_eV": {"zero-point": -0.08, "spin–orbit": 0.0}}, {"dissociative ionisation": "e⁻ + TiF3(NH2) → TiF2(NH2)⁺ + F + 2 e⁻", "eV": {"ωB97M-V": 13.85, "PBE0-D3(BJ)": 13.76, "r²SCAN-D4": 13.9, "B2GP-PLYP-D3(BJ)": 13.83, "CCSD(T)": 13.94}, "agreement": "They agree on its sign, and span 0.18 eV (1% of ωB97M-V's).", "of_which_eV": {"zero-point": -0.04, "spin–orbit": 0.0}, "dissociation_energy_of_TiF3(NH2)⁺_into_these_in_ωB97M-V_eV": 3.72}, {"dissociative ionisation": "e⁻ + TiF3(NH2) → TiF2(NH2) + F⁺ + 2 e⁻", "eV": {"ωB97M-V": 23.07, "PBE0-D3(BJ)": 23.07, "r²SCAN-D4": 23.54, "B2GP-PLYP-D3(BJ)": 23.16, "CCSD(T)": 23.16}, "agreement": "They agree on its sign, and span 0.47 eV (2% of ωB97M-V's).", "of_which_eV": {"zero-point": -0.08, "spin–orbit": 0.0}, "dissociation_energy_of_TiF3(NH2)⁺_into_these_in_ωB97M-V_eV": 12.93}, {"dissociative attachment": "e⁻ + TiF3(NH2) → TiF2(NH2)⁻ + F", "eV": {"ωB97M-V": 5.1, "PBE0-D3(BJ)": 5.23, "r²SCAN-D4": 5.61, "B2GP-PLYP-D3(BJ)": 5.39, "CCSD(T)": 5.36}, "agreement": "They agree on its sign, and span 0.51 eV (10% of ωB97M-V's).", "of_which_eV": {"zero-point": -0.14, "spin–orbit": 0.0}, "dissociation_energy_of_TiF3(NH2)⁻_into_these_in_ωB97M-V_eV": 6.39}, {"dissociative attachment": "e⁻ + TiF3(NH2) → TiF2(NH2) + F⁻", "eV": {"ωB97M-V": 2.3, "PBE0-D3(BJ)": 2.42, "r²SCAN-D4": 2.73, "B2GP-PLYP-D3(BJ)": 2.43, "CCSD(T)": 2.49}, "agreement": "They agree on its sign, and span 0.43 eV (19% of ωB97M-V's).", "of_which_eV": {"zero-point": -0.08, "spin–orbit": 0.0}, "dissociation_energy_of_TiF3(NH2)⁻_into_these_in_ωB97M-V_eV": 3.59}, {"ion pair": "e⁻ + TiF3(NH2) → TiF2(NH2)⁺ + F⁻ + e⁻", "eV": {"ωB97M-V": 10.52, "PBE0-D3(BJ)": 10.54, "r²SCAN-D4": 10.61, "B2GP-PLYP-D3(BJ)": 10.48, "CCSD(T)": 10.6}, "agreement": "They agree on its sign, and span 0.13 eV (1% of ωB97M-V's).", "of_which_eV": {"zero-point": -0.04, "spin–orbit": 0.0}}]}, {"parts": [{"species": "TiF3", "name": "titanium trifluoride", "spins": {"TiF3": "doublet", "TiF3⁺": "singlet", "TiF3⁻": "singlet"}, "in_ωB97M-V_eV": {"adiabatic ionisation energy": 9.47, "adiabatic electron affinity": 1.07}}, {"species": "NH2", "name": "amino radical", "spins": {"NH2": "doublet", "NH2⁺": "triplet", "NH2⁻": "singlet"}, "in_ωB97M-V_eV": {"adiabatic ionisation energy": 11.11, "adiabatic electron affinity": 0.67}}], "thresholds": [{"bond dissociation energy at 0 K": "TiF3(NH2) → TiF3 + NH2", "eV": {"ωB97M-V": 3.42, "PBE0-D3(BJ)": 3.45, "r²SCAN-D4": 3.66, "B2GP-PLYP-D3(BJ)": 3.55, "CCSD(T)": 3.62}, "agreement": "They agree on its sign, and span 0.24 eV (7% of ωB97M-V's).", "of_which_eV": {"zero-point": -0.18, "spin–orbit": 0.0}}, {"dissociative ionisation": "e⁻ + TiF3(NH2) → TiF3⁺ + NH2 + 2 e⁻", "eV": {"ωB97M-V": 12.88, "PBE0-D3(BJ)": 12.82, "r²SCAN-D4": 12.71, "B2GP-PLYP-D3(BJ)": 12.91, "CCSD(T)": 13.02}, "agreement": "They agree on its sign, and span 0.31 eV (2% of ωB97M-V's).", "of_which_eV": {"zero-point": -0.14, "spin–orbit": 0.0}, "dissociation_energy_of_TiF3(NH2)⁺_into_these_in_ωB97M-V_eV": 2.75}, {"dissociative ionisation": "e⁻ + TiF3(NH2) → TiF3 + NH2⁺ + 2 e⁻", "eV": {"ωB97M-V": 14.52, "PBE0-D3(BJ)": 14.55, "r²SCAN-D4": 14.74, "B2GP-PLYP-D3(BJ)": 14.64, "CCSD(T)": 14.74}, "agreement": "They agree on its sign, and span 0.22 eV (2% of ωB97M-V's).", "of_which_eV": {"zero-point": -0.24, "spin–orbit": 0.0}, "dissociation_energy_of_TiF3(NH2)⁺_into_these_in_ωB97M-V_eV": 4.39}, {"dissociative attachment": "e⁻ + TiF3(NH2) → TiF3⁻ + NH2", "eV": {"ωB97M-V": 2.35, "PBE0-D3(BJ)": 2.56, "r²SCAN-D4": 2.8, "B2GP-PLYP-D3(BJ)": 2.64, "CCSD(T)": 2.64}, "agreement": "They agree on its sign, and span 0.45 eV (19% of ωB97M-V's).", "of_which_eV": {"zero-point": -0.22, "spin–orbit": 0.0}, "dissociation_energy_of_TiF3(NH2)⁻_into_these_in_ωB97M-V_eV": 3.64}, {"dissociative attachment": "e⁻ + TiF3(NH2) → TiF3 + NH2⁻", "eV": {"ωB97M-V": 2.75, "PBE0-D3(BJ)": 2.91, "r²SCAN-D4": 3.13, "B2GP-PLYP-D3(BJ)": 2.91, "CCSD(T)": 2.9}, "agreement": "They agree on its sign, and span 0.38 eV (14% of ωB97M-V's).", "of_which_eV": {"zero-point": -0.19, "spin–orbit": 0.0}, "dissociation_energy_of_TiF3(NH2)⁻_into_these_in_ωB97M-V_eV": 4.04}, {"ion pair": "e⁻ + TiF3(NH2) → TiF3⁺ + NH2⁻ + e⁻", "eV": {"ωB97M-V": 12.21, "PBE0-D3(BJ)": 12.28, "r²SCAN-D4": 12.18, "B2GP-PLYP-D3(BJ)": 12.26, "CCSD(T)": 12.3}, "agreement": "They agree on its sign, and span 0.12 eV (1% of ωB97M-V's).", "of_which_eV": {"zero-point": -0.15, "spin–orbit": 0.0}}]}], "notes": ["In ωB97M-V the lowest dissociative ionisation here is e⁻ + TiF3(NH2) → TiF3⁺ + NH2 + 2 e⁻, at 12.88 eV. It's the lowest in the other methods too.", "In ωB97M-V the lowest dissociative attachment here is e⁻ + TiF3(NH2) → TiF2(NH2) + F⁻, at 2.30 eV. It's the lowest in the other methods too."]}, "structures": [{"species": "TiF3(NH2)", "spin": "singlet", "in_ωB97X-D3(BJ)": {"parts": [{"part": "Ti", "count": 1, "Hirshfeld_charge_e": 0.76}, {"part": "F", "count": 3, "distances_Å": {"Ti–F": 1.756}, "Hirshfeld_charge_e": -0.23}, {"part": "NH2", "count": 1, "distances_Å": {"Ti–N": 1.854}, "Hirshfeld_charge_e": -0.06}], "angles_degrees": {"F–Ti–F": [108, 109, 115], "F–Ti–N": [107, 108, 111]}, "zero_point_energy_eV": 0.863, "harmonic_wavenumbers_cm⁻¹": "72 182 199 218 231 241 415 535 708 769 776 803 1531 3572 3673", "atoms_Å": "Ti 0.000 0.000 0.000; F -0.564 1.491 -0.737; F 0.318 0.303 1.709; F 1.459 -0.662 -0.718; N -1.344 -1.261 -0.199; H -2.328 -1.039 -0.266; H -1.190 -2.261 -0.224"}}, {"species": "TiF3(NH2)⁺", "spin": "doublet", "⟨S²⟩_in_ωB97M-V": 0.75, "starts_relaxed": {"by the learned potential": 24, "by DFT": 8}, "in_ωB97X-D3(BJ)": {"parts": [{"part": "Ti", "count": 1, "Hirshfeld_charge_e": 0.97, "Hirshfeld_spin": 0.03}, {"part": "F", "count": 3, "distances_Å": {"Ti–F": 1.709}, "Hirshfeld_charge_e": -0.14, "Hirshfeld_spin": 0.0}, {"part": "NH2", "count": 1, "distances_Å": {"Ti–N": 2.121}, "Hirshfeld_charge_e": 0.45, "Hirshfeld_spin": 0.95}], "angles_degrees": {"F–Ti–F": [114, 115], "F–Ti–N": [104, 105]}, "zero_point_energy_eV": 0.852, "harmonic_wavenumbers_cm⁻¹": "75 119 125 164 208 211 491 605 705 796 884 888 1542 3425 3513", "atoms_Å": "Ti 0.000 0.000 0.000; F -0.692 1.437 -0.612; F 0.323 0.014 1.678; F 1.275 -0.622 -0.953; N -1.558 -1.427 -0.196; H -2.308 -1.388 -0.895; H -1.678 -2.254 0.400"}}, {"species": "TiF3(NH2)⁻", "spin": "doublet", "⟨S²⟩_in_ωB97M-V": 0.75, "starts_relaxed": {"by the learned potential": 24, "by DFT": 9}, "in_ωB97X-D3(BJ)": {"parts": [{"part": "Ti", "count": 1, "Hirshfeld_charge_e": 0.42, "Hirshfeld_spin": 0.9}, {"part": "F", "count": 1, "distances_Å": {"Ti–F": 1.887}, "Hirshfeld_charge_e": -0.38, "Hirshfeld_spin": 0.03}, {"part": "F", "count": 2, "distances_Å": {"Ti–F": 1.87}, "Hirshfeld_charge_e": -0.37, "Hirshfeld_spin": 0.01}, {"part": "NH2", "count": 1, "distances_Å": {"Ti–N": 1.972}, "Hirshfeld_charge_e": -0.31, "Hirshfeld_spin": 0.04}], "angles_degrees": {"F–Ti–F": [106, 110, 117], "F–Ti–N": [107, 108, 109]}, "zero_point_energy_eV": 0.792, "harmonic_wavenumbers_cm⁻¹": "34 79 148 178 191 215 309 529 559 576 602 618 1560 3544 3626", "atoms_Å": "Ti 0.000 0.000 0.000; F -0.259 1.627 -0.920; F 0.473 0.341 1.777; F 1.213 -0.981 -1.037; N -1.737 -0.933 0.003; H -2.614 -0.487 -0.232; H -1.923 -1.897 0.250"}}], "notes_on_the_results": {"doubts": ["CCSD(T) is unsure, since its triples move it by 0.64 eV for the anion's vertical detachment energy.", "The methods disagree on the spin of TiF2(NH2)⁻: the triplet is lower in PBE0-D3(BJ) and B2GP-PLYP-D3(BJ), by up to 0.12 eV. The relaxed TiF2(NH2)⁻ is taken as the singlet in every method.", "In ωB97M-V, TiF2(NH2)⁻ is a mixture of spins (⟨S²⟩ is 0.35, against 0.00 for a pure singlet), and no energy is corrected for that.", "In the reference determinant of CCSD(T), TiF3⁻ is a mixture of spins (⟨S²⟩ is 0.57, against 0.00 for a pure singlet), which makes CCSD(T) less sure."]}, "run_times": ["ωB97X-D3(BJ) relaxations of a neutral species, with its vibrations, and its single points in four functionals and with spin–orbit coupling, and its ions at that structure, its Hartree–Fock orbitals and its dipole in small fields, in PySCF, 5 runs (1 to 7 atoms): 14 to 537 s each on 4 vCPUs (AMD EPYC).", "CCSD(T) in a quadruple-zeta basis, in PySCF, 18 runs (4 to 7 atoms): 42 to 1,213 s each on 16 vCPUs (AMD EPYC, Intel Xeon).", "search over the ions' shapes, conformers and spins, with the learned potential OrbMol-v2, 4 runs (3 to 7 atoms): 16 to 29 s each on 4 vCPUs (AMD EPYC).", "ωB97X-D3(BJ) relaxations of a cation, with its vibrations, and its single points in four functionals and with spin–orbit coupling, in PySCF, 5 runs (1 to 7 atoms): 10 to 534 s each on 4 vCPUs (AMD EPYC).", "ωB97X-D3(BJ) relaxations of an anion, with its vibrations, and its single points in four functionals and with spin–orbit coupling, in PySCF, 5 runs (1 to 7 atoms): 13 to 985 s each on 4 vCPUs (AMD EPYC).", "search over shapes, conformers and spins, with the learned potential OrbMol-v2 (6 atoms): 20 s on 4 vCPUs (AMD EPYC).", "CCSD(T) in a quadruple-zeta basis, in PySCF, 6 runs (1 to 3 atoms): 7 to 10 s each on 4 vCPUs (AMD EPYC)."]}